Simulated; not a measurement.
{"formula": "MoO3", "space_group": "P4/nmm", "property": "lattice thermal conductivity", "of": {"temperature_K": 300}, "method": {"name": "harmonic phonons by finite displacements in r²SCAN", "program": "Our DFT code for the forces and phonopy 4.13 for the interpolation, with our own scripts for the force constants and sums", "known_error": "In our tests of r²SCAN, 11 of 136 crystals with a measured structure had an imaginary mode, and in 7 crystals whose lowest mode was at 20i to 73i cm⁻¹, VASP's lay within 9 cm⁻¹ of it."}, "caution": "Some of these results are doubtful; see the notes after them.", "values": {"conductivity_W_per_m_K": null}, "structure": {"origin_choice": 2, "cell": {"a": 5.25, "c": 4.126}, "sites": [["Mo", "2c", 0.25, 0.25, 0.0866], ["O", "2c", 0.25, 0.25, 0.4979], ["O", "4d", 0, 0, 0]], "relaxed_in": "r²SCAN", "starting_structure": "a calculated one from the Alexandria database"}, "ground_state": {"method": "r²SCAN", "program": "our DFT code", "energy_above_hull_meV_per_atom": 29, "magnetic_order": "none"}, "notes_on_the_results": {"notes": ["No conductivity was calculated, since the Boltzmann equation needs every phonon to be real.", "With so small a gap the electrons are smeared by 0.15 eV, as a metal's are, which can put some of them across it.", "There are imaginary modes at 7 of the 7 wavevectors that were calculated. The lowest calculated mode is 328i cm⁻¹ at Z. It has 100% of its kinetic energy on O, and moves the atoms mostly perpendicular to c. O moves furthest. So the crystal would distort at 0 K.", "The remaining notes are on the crystal's structure and ground state.", "The crystal lies 29 meV per atom above another structure of this formula, one from the Materials Project in space group P2_1/c.", "In r²SCAN, a gap as narrow as this crystal's is often half the real one, or less."]}, "run_times": {"this_property": ["Our DFT code, r²SCAN single point (8 atoms, 1,024 k-points): 16 s on 4 vCPUs (AMD EPYC).", "Our DFT code, r²SCAN single point, 33 runs: from 14 s (8 atoms, 1,024 k-points) to 96 s (32 atoms, 256 k-points) on 16 vCPUs (AMD EPYC), summing to 22 min.", "phonopy, phonon spectrum and thermal properties from given force constants (8 atoms): 1 s on 4 vCPUs (AMD EPYC).", "phonopy, phonon density of states from given force constants (8 atoms): 2 s on 4 vCPUs (AMD EPYC).", "Together these used 5.8 vCPU-hours."]}}